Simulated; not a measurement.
{"formula": "LiBH4", "space_group": "P6_3mc", "property": "Bader charges", "method": {"name": "r²SCAN, with Bader's analysis of the density", "program": "our DFT code", "known_error": "In our tests on over 100 crystals, our DFT code's and VASP's mean charges of an element differed by 0.01 e in the median, and by about 0.3 e at most, in perchlorates, where our DFT code's match a calculation with all the electrons."}, "notes": ["A Bader charge is not an oxidation state: in a salt it's usually smaller, and in an alloy it also counts how the atoms share the space.", "Our own script averages the atoms' charges, and gives any maximum of the density on a bond between two like atoms of a non-metal or metalloid to those atoms.", "The remaining notes are on the crystal's structure and ground state.", "A real form can lie above another if it is made at high pressure or temperature. DFT can also misrank two forms, as r²SCAN puts rutile above anatase, and hcp Co above bcc.", "The gap in r²SCAN is typically 20 to 30% too narrow, by our tests."], "caution": "The crystal's structure or ground state is in some doubt; see the notes after the results.", "values": {"mean_charges_e": {"Li": 0.91, "B": 1.77, "H": -0.67}, "mean_basin_volumes_Å3": {"Li": 3.9, "B": 4.3, "H": 11.3}}, "structure": {"cell": {"a": 4.186, "c": 7.231}, "sites": [["Li", "2b", "1/3", "2/3", 0], ["B", "2b", "1/3", "2/3", 0.5719], ["H", "2b", "1/3", "2/3", 0.7395], ["H", "6c", 0.1757, 0.8243, 0.5149]], "relaxed_in": "r²SCAN", "starting_structure": "a calculated one from the Materials Project"}, "ground_state": {"method": "r²SCAN", "program": "our DFT code", "energy_above_hull_meV_per_atom": 35, "magnetic_order": "none"}, "notes_on_the_results": {"notes": ["The basins leave out 2% of the cell, where the density is under 0.001 electrons per bohr³.", "The remaining notes are on the crystal's structure and ground state.", "The crystal's relaxation moved far from the starting structure.", "The crystal lies 35 meV per atom above another structure of this formula, one from the Materials Project in space group Pnma."]}, "run_times": {"this_property": ["Our DFT code, r²SCAN single point with Bader charges (12 atoms, 405 k-points): 7 s on 4 vCPUs (AMD EPYC)."]}}